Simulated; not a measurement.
{"formula": "Hf3Zr5N8", "space_group": "R-3m", "property": "optical response and colour of a metal", "method": {"name": "r²SCAN", "program": "dft", "known_error": "In our tests on 21 metals, its reflectance near 633 nm missed the measured one by 4 percentage points in the median, but by 19 to 28 in copper, TiN and AuAl₂, and in an earlier test by 38 in VN."}, "notes": ["The spectrum is that of independent particles, without local fields or spin–orbit coupling. The free electrons' damping isn't calculated, but taken as 0.1 eV. The transitions between bands are smeared by 0.1 eV, and their lifetimes, which would smooth peaks and dips, are left out.", "A reflectance is a flat surface's at normal incidence, and the colour is that of its mirror reflection in daylight. They and ε are means over polarisations. The film is free-standing and has that mean ε, and the sunlight is AM1.5G. The sphere is far smaller than the wavelength, and a value for a range is a mean over photon energy.", "The lowest plasmon is taken as the first energy at which ε₁ rises through zero with an ε₂ under 2, or under 5 if that zero is sharp. The strongest peak of energy loss can lie far higher."], "values": {"unscreened_plasma_energy_of_free_electrons_eV": 7.56, "least_unscreened_plasma_energy_over_polarisations_eV": 7.17, "polarisation_of_plasmon_and_onset": "none, as they are those of the mean ε", "lowest_plasmon_eV": 3.35, "interband_onset_eV": null, "width_of_clear_window_above_plasmon_eV": 0.01, "reflectance_percent": {"450 nm": 82, "550 nm": 92, "633 nm": 94, "650 nm": 95}, "permittivity_at_633_nm": {"ε1": -15, "ε2": 1.9}, "interband_ε2": {"0.5 eV": 86, "0.75 eV": 20, "1 eV": 8.0, "1.25 eV": 4.1, "1.5 eV": 2.3, "2 eV": 1.1, "3 eV": 0.83, "5 eV": 3.0}, "plasmonic_quality_−ε1/ε2_at_633_nm": 8.1, "colour_CIELAB": {"L*": 97, "a*": -2, "b*": 7, "C*": 8}, "sunlight_absorbed_by_an_opaque_piece_percent": 11, "daylight_through_a_10_nm_film_percent": 63, "width_of_hyperbolic_range_eV": 0.0, "absorption_of_a_small_sphere_in_water_um2_per_um3": {"400 to 700 nm": 69, "700 to 1350 nm": 0.68}, "mean_interband_ε2_from_800_to_2500_nm": 16}, "structure": {"cell": {"a": 6.449, "c": 15.844}, "sites": [["Hf", "9d", 0.5, 0, 0.5], ["Zr", "3a", 0, 0, 0], ["Zr", "3b", 0, 0, 0.5], ["Zr", "9e", 0.5, 0, 0], ["N", "6c", 0, 0, 0.2462], ["N", "18h", 0.1641, 0.8359, 0.0859]], "relaxed_in": "r²SCAN", "starting_structure": "a calculated one from the Alexandria database"}, "ground_state": {"method": "r²SCAN", "program": "dft", "energy_above_hull_meV_per_atom": 41, "magnetic_order": "none"}, "notes_on_the_results": {"notes": ["The free electrons' plasma energy is 7.56 eV (7.7 across c and 7.2 along c). With the transitions between bands, the lowest plasmon lies at 3.35 eV, where the mean ε₁ rises through zero and ε₂, with the free electrons' part, is 1.1. By axis, the lowest plasmons are: 3.35 eV across c and 3.36 eV along c.", "The mean ε₂ of the transitions between bands is already over 1 at 0.3 eV, the lowest energy that is looked at, so no onset is given. But it falls under 1 higher up. Counting only energies below 5 eV, it stays there longest from 2.14 eV, and that stretch ends at 3.37 eV. It stays under 1 from the plasmon up to 3.37 eV, which is a clear window of 0.01 eV, less than the transitions are smeared by.", "Between 0.5 and 5 eV, a small sphere of it in water absorbs with its most prominent peak at 2.82 eV, where its cross-section for each volume is 285 μm² per μm³ and ε is −3.5 + 1.0i. The sphere's plasmon needs ε₁ near −3.5 and a small ε₂."]}, "run_times": {"this_property": ["r²SCAN single point with independent-particle optics (16 atoms, 7×7×7 k-mesh, 102 empty bands): 95 min on 4 vCPUs (AMD EPYC)."]}}